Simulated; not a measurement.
{"formula": "LiCo5S8", "space_group": "F-43m", "property": "optical response and colour of a metal", "method": {"name": "r²SCAN", "program": "dft", "known_error": "In our tests on 21 metals, its reflectance near 633 nm missed the measured one by 4 percentage points in the median, but by 19 to 28 in copper, TiN and AuAl₂, and in an earlier test by 38 in VN."}, "notes": ["The spectrum is that of independent particles, without local fields or spin–orbit coupling. The free electrons' damping isn't calculated, but taken as 0.1 eV. The transitions between bands are smeared by 0.1 eV, and their lifetimes, which would smooth peaks and dips, are left out.", "A reflectance is a flat surface's at normal incidence, and the colour is that of its mirror reflection in daylight. They and ε are means over polarisations. The film is free-standing and has that mean ε, and the sunlight is AM1.5G. The sphere is far smaller than the wavelength, and a value for a range is a mean over photon energy.", "These are the figures of the magnetic order that is given, and can change much with that order. The plasma energy and colour can be far off if the moments are false.", "The lowest plasmon is taken as the first energy at which ε₁ rises through zero with an ε₂ under 2, or under 5 if that zero is sharp. The strongest peak of energy loss can lie far higher. Over 8 eV ε₁ often grazes zero, so the plasmon can be many eV wide, and another zero could have counted. Its energy hasn't been tested against measurement.", "The remaining notes are on the crystal's structure and ground state.", "Without a U, r²SCAN can turn an insulating sulfide or selenide with moments into a metal, as r²SCAN did GaV₄S₈ in our tests, though most such metals had no gap in HSE06 either.", "r²SCAN can give a metal moments that are too large, or that the real one lacks, and can choose the wrong order."], "caution": "The crystal's structure or ground state is in some doubt; see the notes after the results.", "structure": {"cell": {"a": 9.505}, "sites": [["Li", "4a", 0, 0, 0], ["Co", "4c", 0.25, 0.25, 0.25], ["Co", "16e", 0.627, 0.627, 0.627], ["S", "16e", 0.3861, 0.3861, 0.3861], ["S", "16e", 0.8597, 0.8597, 0.8597]], "relaxed_in": "r²SCAN", "starting_structure": "a calculated one from the Alexandria database"}, "values": {"unscreened_plasma_energy_of_free_electrons_eV": 1.58, "lowest_plasmon_eV": 21.73, "interband_onset_eV": null, "reflectance_percent": {"450 nm": 40, "550 nm": 37, "633 nm": 36, "650 nm": 36}, "permittivity_at_633_nm": {"ε1": 8.3, "ε2": 10}, "interband_ε2": {"0.5 eV": 23, "0.75 eV": 6.0, "1 eV": 22, "1.25 eV": 15, "1.5 eV": 9.4, "2 eV": 10, "3 eV": 10, "5 eV": 4.9}, "colour_CIELAB": {"L*": 67, "a*": 0, "b*": -3, "C*": 3}, "sunlight_absorbed_by_an_opaque_piece_percent": 61, "daylight_through_a_10_nm_film_percent": 38, "absorption_of_a_small_sphere_in_water_um2_per_um3": {"400 to 700 nm": 14, "700 to 1350 nm": 6.5}, "mean_interband_ε2_from_800_to_2500_nm": 14}, "ground_state": {"method": "r²SCAN", "program": "dft", "energy_above_hull_meV_per_atom": 25, "magnetic_order": "ferromagnetic"}, "notes_on_the_results": {"notes": ["The mean ε₁ first rises through zero at 0.28 eV, but with an ε₂ of 22 that is too damped to count as a plasmon. The lowest zero that is sharp, or has little loss, is the plasmon at 21.73 eV.", "Up to 8 eV, the mean ε₂ of the transitions between bands has local peaks of 24 at 0.5 eV, 21 at 1.1 eV and 12 at 2.6 eV. It is already over 1 at 0.3 eV, the lowest energy that is looked at, so no onset is given. A clear window, in which it stays under 1 just above the plasmon, is looked for only where the plasmon lies under 5 eV.", "Between 0.5 and 5 eV, a small sphere of it in water absorbs with its most prominent peak at 4.74 eV, where its cross-section for each volume is 69 μm² per μm³ and ε is −0.29 + 5.4i. The sphere's plasmon needs ε₁ near −3.5 and a small ε₂.", "The remaining notes are on the crystal's structure and ground state.", "The Co ions lie on a symmetry axis and, by a rough count from the net moment, may have their d level partly filled. Uniform strains that split it led to no clearly lower state, but no run started from a Jahn–Teller distortion that alternates from ion to ion. So r²SCAN could have missed a gap that needs such a distortion, or an order of the orbitals or charges.", "The ground state's Fermi level lies about 0.3 eV below a gap of about 0.4 eV, with 1 hole between them for every 14 atoms."]}, "run_times": {"this_property": ["r²SCAN single point with independent-particle optics (14 atoms, 8×8×8 k-mesh, 161 bands, k·p interpolation between the k-points, spin-polarised): 55 s on 16 vCPUs (Intel Xeon)."]}}